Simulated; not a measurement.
{"formula": "Hf3NiAl3Ge2", "space_group": "P-62m", "property": "Bader charges", "method": {"name": "r²SCAN, with Bader's analysis of the density", "program": "our DFT code", "known_error": "In our tests on over 100 crystals, our DFT code's and VASP's mean charges of an element differed by 0.01 e in the median, and by about 0.3 e at most, in perchlorates, where our DFT code's match a calculation with all the electrons."}, "notes": ["A Bader charge is not an oxidation state: in a salt it's usually smaller, and in an alloy it also counts how the atoms share the space.", "Our own script averages the atoms' charges, and gives any maximum of the density on a bond between two like atoms of a non-metal or metalloid to those atoms.", "Electrons between the atoms, as in an electride, count as an atom's unless the density has a maximum there.", "The values leave out spin–orbit coupling."], "structure": {"cell": {"a": 6.706, "c": 3.8}, "sites": [["Hf", "3f", 0.3915, 0, 0], ["Ni", "1a", 0, 0, 0], ["Al", "3g", 0.765, 0, 0.5], ["Ge", "2d", "1/3", "2/3", 0.5]], "relaxed_in": "r²SCAN", "starting_structure": "a calculated one from the Alexandria database"}, "values": {"mean_charges_e": {"Hf": 1.38, "Ni": -3.31, "Al": 1.28, "Ge": -2.34}, "mean_basin_volumes_Å3": {"Hf": 15.1, "Ni": 24.0, "Al": 9.3, "Ge": 25.4}}, "ground_state": {"method": "r²SCAN", "program": "our DFT code", "energy_above_hull_meV_per_atom": 38, "magnetic_order": "none"}, "run_times": {"this_property": ["Our DFT code, r²SCAN single point with Bader charges (9 atoms, 832 k-points): 70 s on 4 vCPUs (AMD EPYC)."]}}